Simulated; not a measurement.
{"formula": "CaTi2O4", "space_group": "Pmmn", "property": "Bader charges", "method": {"name": "r²SCAN+U (U = 1.4 eV on Ti), with Bader's analysis of the density", "program": "our DFT code", "known_error": "In our tests on over 100 crystals, our DFT code's and VASP's mean charges of an element differed by 0.01 e in the median, and by about 0.3 e at most, in perchlorates, where our DFT code's match a calculation with all the electrons."}, "notes": ["Sites are numbered by element in the order of the structure's list, and are given only where an element's atoms differ by 0.05 e or more.", "A Bader charge is not an oxidation state: in a salt it's usually smaller, and in an alloy it also counts how the atoms share the space.", "Our own script averages the atoms' charges, and gives any maximum of the density on a bond between two like atoms of a non-metal or metalloid to those atoms.", "The remaining notes are on the crystal's structure and ground state.", "r²SCAN+U can choose the wrong magnetic order, or give one to a crystal that really has none.", "A U can give moments to a compound with one d electron that really has none, as it does the metal SrVO₃, and VO₂, whose ions really pair."], "values": {"mean_charges_e": {"Ca": 1.59, "Ti": 2.0, "O": -1.4}, "charges_of_unlike_sites_e": {"Ti1": 2.03, "Ti2": 1.98}, "mean_basin_volumes_Å3": {"Ca": 12.7, "Ti": 8.1, "O": 14.7}}, "structure": {"origin_choice": 2, "cell": {"a": 6.039, "b": 11.077, "c": 5.236}, "sites": [["Ca", "2a", 0.25, 0.25, 0.1575], ["Ca", "2b", 0.25, 0.75, 0.4801], ["Ti", "4c", 0, 0, 0], ["Ti", "4e", 0.25, 0.0154, 0.5191], ["O", "4e", 0.25, 0.1033, 0.8403], ["O", "4e", 0.25, 0.5848, 0.181], ["O", "8g", 0.0043, 0.6053, 0.6677]], "relaxed_in": "r²SCAN+U (U = 1.4 eV on Ti)", "starting_structure": "a calculated one from the Alexandria database"}, "ground_state": {"method": "r²SCAN+U", "program": "our DFT code", "energy_above_hull_meV_per_atom": 55, "magnetic_order": "antiferromagnetic"}, "notes_on_the_results": {"notes": ["The remaining notes are on the crystal's structure and ground state.", "The crystal lies 55 meV per atom above another structure of this formula, a measured one (COD 1008153) in space group Cmcm."]}, "run_times": {"this_property": ["Our DFT code, r²SCAN+U single point with Bader charges (56 atoms, 54 k-points, spin-polarised): 91 s on 16 vCPUs (AMD EPYC)."]}}